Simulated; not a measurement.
{"formula": "Y2Zn2Sn", "space_group": "P4/mbm", "property": "optical response and colour of a metal", "method": {"name": "r²SCAN", "program": "dft", "known_error": "In our tests on 21 metals, its reflectance near 633 nm missed the measured one by 4 percentage points in the median, but by 19 to 28 in copper, TiN and AuAl₂, and in an earlier test by 38 in VN."}, "notes": ["The spectrum is that of independent particles, without local fields or spin–orbit coupling. The free electrons' damping isn't calculated, but taken as 0.1 eV. The transitions between bands are smeared by 0.1 eV, and their lifetimes, which would smooth peaks and dips, are left out.", "A reflectance is a flat surface's at normal incidence, and the colour is that of its mirror reflection in daylight. They and ε are means over polarisations. The film is free-standing and has that mean ε, and the sunlight is AM1.5G. The sphere is far smaller than the wavelength, and a value for a range is a mean over photon energy.", "The lowest plasmon is taken as the first energy at which ε₁ rises through zero with an ε₂ under 2, or under 5 if that zero is sharp. The strongest peak of energy loss can lie far higher. Over 8 eV ε₁ often grazes zero, so the plasmon can be many eV wide, and another zero could have counted. Its energy hasn't been tested against measurement."], "values": {"unscreened_plasma_energy_of_free_electrons_eV": 2.86, "least_unscreened_plasma_energy_over_polarisations_eV": 2.81, "polarisation_of_plasmon_and_onset": "none, as they are those of the mean ε", "lowest_plasmon_eV": 13.7, "interband_onset_eV": null, "reflectance_percent": {"450 nm": 50, "550 nm": 55, "633 nm": 54, "650 nm": 54}, "permittivity_at_633_nm": {"ε1": 2.7, "ε2": 23}, "interband_ε2": {"0.5 eV": 26, "0.75 eV": 22, "1 eV": 34, "1.25 eV": 36, "1.5 eV": 24, "2 eV": 23, "3 eV": 12, "5 eV": 6.9}, "colour_CIELAB": {"L*": 78, "a*": -2, "b*": 4, "C*": 5}, "sunlight_absorbed_by_an_opaque_piece_percent": 44, "daylight_through_a_10_nm_film_percent": 21, "width_of_hyperbolic_range_eV": 0.0, "absorption_of_a_small_sphere_in_water_um2_per_um3": {"400 to 700 nm": 16, "700 to 1350 nm": 5.0}, "mean_interband_ε2_from_800_to_2500_nm": 29}, "structure": {"cell": {"a": 7.106, "c": 4.464}, "sites": [["Y", "4g", 0.1719, 0.6719, 0], ["Zn", "4h", 0.3776, 0.8776, 0.5], ["Sn", "2b", 0, 0, 0.5]], "relaxed_in": "r²SCAN", "starting_structure": "a calculated one from the Alexandria database"}, "ground_state": {"method": "r²SCAN", "program": "dft", "energy_above_hull_meV_per_atom": 44, "magnetic_order": "none"}, "notes_on_the_results": {"notes": ["The free electrons' plasma energy is 2.86 eV (2.8 across c and 3.0 along c). The mean ε₁ first rises through zero at 0.62 eV, but with an ε₂ of 22 that is too damped to count as a plasmon. The lowest zero that is sharp, or has little loss, is the plasmon at 13.70 eV.", "Up to 8 eV, the mean ε₂ of the transitions between bands has a local peak of 37 at 1.2 eV. It is already over 1 at 0.3 eV, the lowest energy that is looked at, so no onset is given. A clear window, in which it stays under 1 just above the plasmon, is looked for only where the plasmon lies under 5 eV.", "At 633 nm, by axis, ε is 4.8 + 29i across c and −1.5 + 11i along c. Depending on the polarisation, it reflects 57% across c and 47% along c, a contrast of 10 points.", "The absorption of a small sphere of it in water has no strong, clear peak between 0.5 and 5 eV, but rises to 78 μm² per μm³ by 5 eV. The sphere's plasmon needs ε₁ near −3.5 and a small ε₂.", "From 2.34 eV to 4.09 eV, ε₁ is negative for one polarisation and positive for another, and that is the widest of several such stretches. But to count as hyperbolic it has to be larger in size than ε₂ in both, and no such range is 0.05 eV wide. Within that stretch it comes nearest at 3.68 eV, where ε is −5.0 + 11i across c and 6.6 + 14i along c."]}, "run_times": {"this_property": ["r²SCAN single point with independent-particle optics (10 atoms, 252 k-points, 63-point k-mesh for the optics, 146 bands, k·p interpolation between the k-points): 1.8 min on 4 vCPUs (Intel Xeon)."]}}